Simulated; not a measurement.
{"formula": "Pd2PtAgAu4", "space_group": "P4/mmm", "property": "electric field gradients and quadrupole couplings", "method": {"name": "r²SCAN", "program": "our DFT code", "known_error": "These runs use's own PAW data, which differ from the ground state's."}, "notes": ["The gradients are for atoms at rest. Vzz is the tensor's principal value of largest size. A coupling is the size of eQVzz/h, for the isotope's tabulated quadrupole moment Q (Stone, IAEA, INDC(NDS)-0833, 2021). A site's number counts its element's sites in the structure's order.", "Spin–orbit coupling is left out, which can move the gradients at and beside Pt and Au. In our tests it moved some heavy elements' by next to nothing, and Bi's in Bi₂Se₃ by over half.", "We haven't compared a gradient at Pt with measurement, so the known error doesn't cover it."], "caution": "Some of these results are doubtful; see the notes after them.", "structure": {"cell": {"a": 4.041, "c": 8.064}, "sites": [["Pd", "1a", 0, 0, 0], ["Pd", "1d", 0.5, 0.5, 0.5], ["Pt", "1b", 0, 0, 0.5], ["Ag", "1c", 0.5, 0.5, 0], ["Au", "4i", 0, 0.5, 0.2524]], "relaxed_in": "r²SCAN", "starting_structure": "a calculated one from the Alexandria database"}, "values": {"sites": {"Pd1": {"Vzz_1e21_V_per_m2": -1.47, "asymmetry": 0.0, "isotope": "105Pd", "quadrupole_coupling_size_MHz": 23.4, "highest_NQR_line_MHz": 7.02}, "Pd2": {"Vzz_1e21_V_per_m2": -2.28, "asymmetry": 0.0, "isotope": "105Pd", "quadrupole_coupling_size_MHz": 36.4, "highest_NQR_line_MHz": 10.9}, "Pt": {"Vzz_1e21_V_per_m2": -3.85, "asymmetry": 0.0}, "Ag": {"Vzz_1e21_V_per_m2": 0.58, "asymmetry": 0.0}, "Au": {"Vzz_1e21_V_per_m2": 4.11, "asymmetry": 0.84, "Vzz_axis": "at right angles to c", "isotope": "197Au", "quadrupole_coupling_size_MHz": 54.4, "highest_NQR_line_MHz": 30.3}}}, "ground_state": {"method": "r²SCAN", "program": "our DFT code", "energy_above_hull_meV_per_atom": 30, "magnetic_order": "none"}, "notes_on_the_results": {"notes": ["By Löwdin's projections in our DFT code, Au's d orbitals hold 9.74 electrons, and dxy + dx²−y² − (dxz + dyz)/2 − dz² is 0.00, with z along the axis of Vzz. These counts move charge from anions to cations, so they compare only between sites with like neighbours, and to about 0.03 electron. A positive imbalance makes Vzz more positive, but uneven p orbitals, which aren't counted, often outweigh it.", "The gradient at Pd1, Pd2 and Pt is what is left of large parts that cancel. In our repeats of gradients over 0.3 × 10²¹ V/m² that passed our other checks, our DFT code's and VASP's sizes differed by over a quarter at 3 of 36 sites of Pd.", "The gradient at Au is less sure than the known error says. Those of linear gold(I) were 11 to 38% too small, and those of square-planar gold(III) up to 1.9 mm/s off, most of all where the measured one is near zero.", "At Pd1, Pd2, Pt and Ag, a coarser mesh of k-points may change the gradient by up to a quarter, or by 0.04 × 10²¹ V/m² where it is small.", "Where the asymmetry is near 1, Vzz's sign and axis say little."]}, "run_times": {"this_property": ["Our DFT code, r²SCAN single point with electric field gradients (8 atoms, 2,800 k-points): 1.8 min on 4 vCPUs (Intel Xeon).", "Our DFT code, r²SCAN single point with electric field gradients on a coarser k-mesh as a check (8 atoms, 1,440 k-points): 54 s on 4 vCPUs (Intel Xeon).", "Our DFT code, r²SCAN single point (8 atoms, 648 k-points): 21 s on 4 vCPUs (AMD EPYC).", "Together these used 12 vCPU-minutes."]}}